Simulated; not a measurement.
{"property": "binding of a point defect to a dislocation", "host": "Ge", "host_structure": "diamond-cubic", "dislocation": "perfect screw dislocation", "burgers_vector": "1/2⟨110⟩, 4.02 Å long", "line": "⟨110⟩", "form": "glide set, reconstructed with a double period, which in r²SCAN lies 0.06 eV/Å above the lowest form found", "defect": "Co in place of Ge", "series": ["Substitutes for Ge, and its vacancy, at the perfect screw dislocation (glide set) in Ge, by defect", "Co in place of Ge at the dislocations of Ge, by dislocation", "Substitutional Co at the perfect screw dislocation (glide set) in diamond-cubic elements, by host"], "definition": "The defect's energy in the perfect crystal less that at its best place found at the core, each over the same cell without it, so that a positive value means attraction. The defect is defined by the atoms added and removed, and may take any shape. The main value has the Fermi level 48% of the way up each method's own gap, which is about as near to the middle as the clean cores stay neutral in HSE06, and on each side the charge that HSE06 makes stable there, among those found. The cores' own bands keep their filling.", "cell": "A periodic cell of 576 atoms, 16.1 Å long along the line, has two straight dislocations of opposite sign. Each lies 20 Å from the nearest other, and the cell was strained to cancel its mean stress, except along the line. They were begun undissociated, and the cell is too small for widely split partials. One dislocation takes the defect.", "method": "Plane-wave PAW DFT in our DFT code, at 0 K, with no vibrations or spin–orbit coupling. Every run has a cutoff of 330 eV (the middle of its fade, and below the program's default for many elements), with our DFT code's larger frozen core for Ge, and Gaussian smearing of 0.01 eV. r²SCAN relaxed the structures, at its own lattice. The values in HSE06 and a dielectric-dependent r²SCAN hybrid (5.6% exact exchange, which is 1/ε∞ in r²SCAN) are single points on those. Each supercell's energy follows our DFT code's search for lower electronic states, magnetic ones included. The reference is a perfect supercell of 576 atoms with the same length along the line. Forces are under 0.02 eV/Å, at the k-point (¼, ¼, ¼). Charged cells have Kumagai and Oba's correction, with r²SCAN's static permittivity (a mean of 17.7), and the two cells are aligned by the potential at the atoms farthest from the cores. A charge counts only where our own test finds its carriers bound to the defect, and not spread through the cell or along a core. A carrier that only a hybrid's own relaxation would trap is missed.", "search": "At the core the learned potential PET-OMat made 63 relaxations, from unlike sites and from random leaps. At each charge of the main search another learned potential relaxed 43 starts. DFT relaxed 19 structures: the lowest of those and some sites picked for their strain or bonding, and at other charges its own lowest and some with a bond opened, and some for their likeness to the crystal's best. The perfect crystal was searched likewise, with 6 in DFT.", "known_errors": "This kind of calculation missed its small check against measurements. In Si, r²SCAN binds neutral O 44% and neutral B 90% more strongly than measured, and neutral Au 53% more weakly, though measurements average over sites. A weaker check of sites, mostly against images of nitride alloys, passed with 9 of 10: in eight cases in GaN, AlN and diamond (four from one experiment) r²SCAN puts the solute on the observed side of the core, as its size alone would, and in GaN it picks the dislocation that gathers more Al, but not the one that gathers more Mg. Binding energies in other hosts, and the charge levels, are unchecked. In 15 repeats, a cell with 1.8 times the atoms changed r²SCAN's binding by 0.025 eV (3%) on average, and by up to 0.08 eV (20%) for a charged dopant in GaAs. In 5, a longer line changed it by 0.016 eV (1%) on average. In 29 random cases, two searches from different seeds, one twice as wide and neither with exchanges of atoms, gave main values within 0.05 eV in 25. For a vacancy and an interstitial in SiC they differed by 0.6 and 0.7 eV (19 and 66%). In 6 cases the energy at some charge differed by over 0.1 eV, so the other charges and the levels are less sure. On 67 bindings in 14 semiconductors, r²SCAN in VASP differed by 0.024 eV (2%) on average, and at most by 0.18 eV (43%), for Cu in InP. That leaves out five in which VASP ended in another spin state, and those in which it gave no value. In 58 tests of r²SCAN, PBEsol and RPBE on small cells, these settings gave forces within 0.5% of those at 600 eV with the default cores.", "doubts": ["Some of these results are doubtful; see the notes after them."], "charge": {"at_the_core": -1, "in_the_perfect_crystal": -2}, "binding_energy_eV": {"r²SCAN": 0.77, "HSE06": 0.78, "dielectric-dependent r²SCAN hybrid": 0.76}, "agreement": "All find attraction. They span 0.02 eV, or 3% of their mean size.", "by_charge": {"+1": {"r²SCAN at the core": "leaves holes in a band", "r²SCAN in the perfect crystal": "leaves holes in a band"}, "0": {"r²SCAN at the core": "4 Ge at 2.35–2.40 Å, 1.0 μB", "r²SCAN in the perfect crystal": "4 Ge at 2.31–2.32 Å, 1.0 μB", "binding_eV": {"r²SCAN": 0.71, "HSE06": 0.99}}, "−1": {"r²SCAN at the core": "4 Ge at 2.34–2.40 Å, 2.0 μB", "r²SCAN in the perfect crystal": "4 Ge at 2.32 Å, 2.0 μB", "binding_eV": {"r²SCAN": 0.7, "HSE06": 0.9}}, "−2": {"r²SCAN at the core": "4 Ge at 2.23–2.40 Å, 1.0 μB", "r²SCAN in the perfect crystal": "4 Ge at 2.32 Å, 3.0 μB", "binding_eV": {"r²SCAN": 0.61, "HSE06": 0.45}}}, "charge_levels": {"about": "Transitions between the charges that count, in eV above the perfect crystal's valence edge, so with no shallow, hydrogen-like ones. HSE06 has only the charges that r²SCAN makes stable, or nearly so, in or near its gap, at the core or in the crystal. The core's are given only within the window in which the clean core stays neutral, as judged by the clean array's bands and by opening a bond to trap two carriers.", "r²SCAN": {"crystal's_gap": 0.34, "in_the_perfect_crystal": {"0/−1": 0.12, "−1/−2": 0.24}, "window": [0.05, 0.15], "at_the_core": "none found", "binding_eV_with_the_Fermi_level_at_the_window's_ends": [0.71, 0.7]}, "HSE06": {"crystal's_gap": 0.77, "in_the_perfect_crystal": {"0/−1": 0.11, "−1/−2": 0.25}, "window": [0.17, 0.42], "at_the_core": {"0/−1": 0.2}, "binding_eV_with_the_Fermi_level_at_the_window's_ends": [0.93, 0.73]}}, "by_place": {"about": "r²SCAN's binding at each unlike place that it relaxed, with the charge 0 there and in the perfect crystal. It leaves out 4 where the defect didn't hold that charge or the other dislocation changed, which may be lower.", "columns": ["x from the core's middle (Å)", "y", "the clean site's volume (% over the crystal's)", "nearest atoms", "binding (eV)"], "rows": [[-2.9, -0.4, 5.4, "4 Ge at 2.35–2.40 Å", 0.71], [0.6, -2.8, 5.5, "4 Ge at 2.35–2.39 Å", 0.69], [-9.8, -10.3, 0.3, "4 Ge at 2.32 Å", 0.08, "between the dislocations"]]}, "structures_in_r²SCAN": {"about": "Of the main states. Atoms are given in Å from the guest, with z along the line, and at the core y normal to {111}. The crystal's nearest neighbours are 2.46 Å apart. A Löwdin charge depends on its basis, and suits only a comparison of the two places.", "clean_core": {"period_ang": 8.03, "in_8.03_ang_of_line": {"rings_of_3_4_5_or_7_atoms": {"5": 4, "7": 8}, "atoms_without_their_four_usual_neighbours": {}}, "shortest_and_longest_bonds_ang": {"Ge–Ge": [2.4, 2.64]}, "least_and_greatest_bond_angle_deg": [92, 126]}, "at_the_core": {"ang_from_the_core's_middle": 2.9, "clean_site's_Voronoi_volume_percent_over_the_crystal's": 5.4, "clean_site's_neighbours": {"Ge": 4}, "electron's_potential_energy_at_the_clean_site_over_the_far_atoms'_eV": 0.01, "nearest_atoms": "4 Ge at 2.34–2.40 Å", "ang_off_its_site": 0.07, "host_atoms_that_moved_over_0.3_bonds": 0, "Lowdin_charge_e": 0.68, "moment_added_to_the_cell_muB": 2.0, "guest's_Hirshfeld_moment_muB": 1.66, "charge_correction_eV": 0.04, "atoms": ["Co 0.00 0.00 0.00", "Ge -1.19 0.67 1.90", "Ge -1.22 0.92 -1.82", "Ge 1.93 0.91 -1.07", "Ge 0.07 -2.24 0.84", "Ge 1.23 -3.17 -1.08", "Ge 3.64 -0.13 0.41", "Ge -1.30 3.18 1.69", "Ge -0.18 0.06 -3.85", "Ge -2.21 -3.22 0.60", "Ge -3.52 0.04 -1.82", "Ge 2.16 3.31 -0.70", "Ge 0.05 -2.37 -3.27", "Ge -0.21 -0.02 4.14", "Ge -3.54 -0.01 2.17", "Ge -1.31 3.34 -2.32", "Ge 2.07 0.96 -3.66", "Ge 1.01 4.01 1.43", "Ge 3.58 -2.47 -0.49"]}, "in_the_perfect_crystal": {"nearest_atoms": "4 Ge at 2.32 Å", "ang_off_its_site": 0.0, "host_atoms_that_moved_over_0.3_bonds": 0, "Lowdin_charge_e": 0.74, "moment_added_to_the_cell_muB": 3.0, "guest's_Hirshfeld_moment_muB": 1.98, "charge_correction_eV": 0.16, "atoms": ["Co 0.00 0.00 0.00", "Ge 1.09 -0.77 1.89", "Ge 1.09 -0.77 -1.89", "Ge 0.00 2.32 0.00", "Ge -2.19 -0.77 0.00", "Ge 0.03 -0.02 -3.98", "Ge 0.03 -0.02 3.98", "Ge 2.27 3.27 0.00", "Ge -3.46 -0.02 -1.97", "Ge -1.13 3.27 -1.97", "Ge -1.13 3.27 1.97", "Ge -2.33 -3.23 0.00", "Ge -3.46 -0.02 1.97", "Ge 3.43 -0.02 2.02", "Ge 3.43 -0.02 -2.02", "Ge 1.17 -3.23 -2.02", "Ge 1.17 -3.23 2.02"]}}, "notes_on_the_results": {"doubts": ["In r²SCAN the clean cell would itself take up charge at that Fermi level, so the neutral line isn't the true reference there.", "Our DFT code warned of gap_may_close in HSE06 and the dielectric-dependent r²SCAN hybrid."]}, "run_times": ["r²SCAN relaxation of the host alone in the dipole's cell, with a search for lower electronic states, in our DFT code (576 atoms): 391 s on 32 vCPUs (AMD EPYC).", "a search of a defect's sites and shapes, with the learned potential PET-OMat, 2 runs (576 atoms): 94 to 227 s each on 16 vCPUs (Intel Xeon).", "r²SCAN relaxation of the defect in the dipole's cell, with a search for lower electronic states, in our DFT code, 19 runs (576 atoms): 50 to 148 s each on one H100.", "relaxations with a learned potential, and not DFT, 8 runs (576 atoms): 4 to 10 s each on one shared H100.", "HSE06 single point of the defect in the dipole's cell, with a search for lower electronic states, in our DFT code, 3 runs (576 atoms): 168 to 244 s each on one H100.", "HSE06 single point of the host alone in the dipole's cell, with a search for lower electronic states, in our DFT code (576 atoms): 47 s on one H200.", "r²SCAN relaxation of carriers that the clean core traps, in the dipole's cell, with a search for lower electronic states, in our DFT code, 2 runs (576 atoms): 489 to 642 s each on 32 vCPUs (AMD EPYC).", "dielectric-dependent r²SCAN hybrid single point of the defect in the dipole's cell, with a search for lower electronic states, in our DFT code (576 atoms): 285 s on one H100.", "dielectric-dependent r²SCAN hybrid single point of the host alone in the dipole's cell, with a search for lower electronic states, in our DFT code (576 atoms): 63 s on one H100.", "r²SCAN relaxation of the host alone in the perfect supercell, with a search for lower electronic states, in our DFT code (576 atoms): 359 s on 32 vCPUs (AMD EPYC).", "r²SCAN relaxation of the defect in the perfect supercell, with a search for lower electronic states, in our DFT code, 6 runs (576 atoms): 49 to 112 s each on one H100.", "HSE06 single point of the defect in the perfect supercell, with a search for lower electronic states, in our DFT code, 3 runs (576 atoms): 71 to 89 s each on one H100.", "HSE06 single point of the host alone in the perfect supercell, with a search for lower electronic states, in our DFT code (576 atoms): 46 s on one H200.", "dielectric-dependent r²SCAN hybrid single point of the defect in the perfect supercell, with a search for lower electronic states, in our DFT code (576 atoms): 83 s on one H100.", "dielectric-dependent r²SCAN hybrid single point of the host alone in the perfect supercell, with a search for lower electronic states, in our DFT code (576 atoms): 62 s on one H200."]}